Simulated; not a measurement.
{"formula": "InSn2GeTe4", "space_group": "P2/m", "property": "optical response and colour of a metal", "method": {"name": "r²SCAN+rVV10", "program": "dft", "known_error": "In our tests on 21 metals, its reflectance near 633 nm missed the measured one by 4 percentage points in the median, but by 19 to 28 in copper, TiN and AuAl₂, and in an earlier test by 38 in VN."}, "notes": ["The spectrum is that of independent particles, without local fields or spin–orbit coupling. The free electrons' damping isn't calculated, but taken as 0.1 eV. The transitions between bands are smeared by 0.1 eV, and their lifetimes, which would smooth peaks and dips, are left out.", "A reflectance is a flat surface's at normal incidence, and the colour is that of its mirror reflection in daylight. They and ε are means over polarisations. The film is free-standing and has that mean ε, and the sunlight is AM1.5G. The sphere is far smaller than the wavelength, and a value for a range is a mean over photon energy. The dip is the lowest clear local minimum from 390 to 750 nm, and its place is only rough.", "The lowest plasmon is taken as the first energy at which ε₁ rises through zero with an ε₂ under 2, or under 5 if that zero is sharp. The strongest peak of energy loss can lie far higher. Over 8 eV ε₁ often grazes zero, so the plasmon can be many eV wide, and another zero could have counted. Its energy hasn't been tested against measurement."], "values": {"unscreened_plasma_energy_of_free_electrons_eV": 3.43, "least_unscreened_plasma_energy_over_polarisations_eV": 3.33, "polarisation_of_plasmon_and_onset": "none, as they are those of the mean ε", "lowest_plasmon_eV": 14.97, "interband_onset_eV": null, "reflectance_percent": {"450 nm": 70, "550 nm": 70, "633 nm": 71, "650 nm": 70}, "permittivity_at_633_nm": {"ε1": -13, "ε2": 48}, "dip_in_reflectance": {"wavelength_nm": 510, "reflectance_percent": 67}, "interband_ε2": {"0.5 eV": 23, "0.75 eV": 39, "1 eV": 48, "1.25 eV": 44, "1.5 eV": 43, "2 eV": 44, "3 eV": 16, "5 eV": 2.7}, "plasmonic_quality_−ε1/ε2_at_633_nm": 0.28, "colour_CIELAB": {"L*": 87, "a*": 2, "b*": 0, "C*": 2}, "sunlight_absorbed_by_an_opaque_piece_percent": 34, "daylight_through_a_10_nm_film_percent": 12, "width_of_hyperbolic_range_eV": 0.0, "absorption_of_a_small_sphere_in_water_um2_per_um3": {"400 to 700 nm": 8.8, "700 to 1350 nm": 2.6}, "mean_interband_ε2_from_800_to_2500_nm": 42}, "structure": {"cell": {"a": 7.591, "b": 4.363, "c": 7.594, "beta": 109.3}, "sites": [["In", "1a", 0, 0, 0], ["Sn", "1e", 0.5, 0.5, 0], ["Sn", "1g", 0.5, 0, 0.5], ["Ge", "1f", 0, 0.5, 0.5], ["Te", "2m", 0.2385, 0, 0.74], ["Te", "2n", 0.2428, 0.5, 0.2533]], "relaxed_in": "r²SCAN+rVV10", "starting_structure": "a calculated one from the Alexandria database"}, "ground_state": {"method": "r²SCAN+rVV10", "program": "dft", "energy_above_hull_meV_per_atom": 60, "magnetic_order": "none"}, "notes_on_the_results": {"notes": ["The free electrons' plasma energy is 3.43 eV (3.5 nearly perpendicular to the bc plane, 3.4 at 8° from c and 3.3 along b). The mean ε₁ first rises through zero at 0.42 eV, but with an ε₂ of 31 that is too damped to count as a plasmon. The lowest zero that is sharp, or has little loss, is the plasmon at 14.97 eV.", "Up to 8 eV, the mean ε₂ of the transitions between bands has local peaks of 55 at 1.8 eV and 5.4 at 6.9 eV. It is already over 1 at 0.3 eV, the lowest energy that is looked at, so no onset is given. A clear window, in which it stays under 1 just above the plasmon, is looked for only where the plasmon lies under 5 eV.", "Between 0.5 and 5 eV, a small sphere of it in water absorbs with its most prominent peak at 4.96 eV, where its cross-section for each volume is 192 μm² per μm³ and ε is −3.2 + 2.7i. The sphere's plasmon needs ε₁ near −3.5 and a small ε₂.", "From 1.80 eV to 1.86 eV, ε₁ is negative for one polarisation and positive for another. But to count as hyperbolic it has to be larger in size than ε₂ in both, and no such range is 0.05 eV wide. Within that stretch it comes nearest at 1.83 eV, where ε is −4.0 + 53i along b and 4.6 + 61i at 33° from a."]}, "run_times": {"this_property": ["r²SCAN+rVV10 single point with independent-particle optics (8 atoms, 250 k-points, 125 bands, k·p interpolation between the k-points): 47 s on 16 vCPUs (AMD EPYC)."]}}